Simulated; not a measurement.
{"formula": "V4O3F9", "space_group": "P1", "property": "effective masses", "method": {"name": "r²SCAN+U without spin–orbit coupling or phonons, as the bare bands' conductivity masses, averaged over each edge's carriers at 300 K", "program": "The DFT code and BoltzTraP2 26.3.1"}, "notes": ["A carrier's mass is the harmonic mean over directions.", "The distance to the next band is the least at one k-point, among the states within 0.1 eV of the edge.", "A density-of-states mass is that of one band with both spins which would hold as many carriers.", "The moments are held in their order, which a real crystal may have lost at 300 K. Another order, even of nearly the same energy, can halve or double a heavy mass.", "Values are capped at 50 mₑ. A heavier mass is only rough, and the interpolation's noise can make it far too light.", "These masses can depend strongly on the U, and with the same U two codes differed by a quarter in one of our tests. Real carriers in such a crystal may hop as small polarons, which are left out.", "Coordinates of k are in the reciprocal axes of the conventional cell.", "The remaining notes are on the crystal's structure and ground state.", "In our tests on five chlorides and bromides, the gap in r²SCAN with a U was up to 1.5 eV too narrow. We have tested no fluoride, whose gap may be several eV too narrow.", "r²SCAN+U can choose the wrong magnetic order, or give one to a crystal that really has none."], "caution": "Some of these results are doubtful; see the notes after them.", "values": {"electron_mass_mₑ": 20, "electron_masses_by_direction_mₑ": {"at 14° from b": 13, "at 19° from [10−1]": 17, "at 22° from [101]": "over 50"}, "electron_density_of_states_mass_mₑ": 12, "effective_density_of_conduction_states_at_300_K_per_cm3": 1e+21, "conduction_bottom_at": "near k = (0.09, 0.09, 0.38)", "distance_to_the_next_conduction_band_of_its_spin_eV": 0.05, "distance_to_the_conduction_bottom_of_the_other_spin_eV": 0.79, "hole_mass_mₑ": 4.3, "hole_masses_by_direction_mₑ": {"along b": 1.5, "at 2° from [10−1]": "over 50", "at 26° from the normal to the bc plane": "over 50"}, "hole_density_of_states_mass_mₑ": 7.9, "effective_density_of_valence_states_at_300_K_per_cm3": 5.6e+20, "valence_top_at": "zone-boundary point k = (0.5, 0.5, 0)", "distance_to_the_next_valence_band_of_its_spin_eV": 0.1, "distance_to_the_valence_top_of_the_other_spin_eV": 2.48}, "structure": {"cell": {"a": 5.168, "b": 5.282, "c": 8.854, "alpha": 74.16, "beta": 90.03, "gamma": 61.13}, "sites": [["V", "1a", 0, 0, 0], ["V", "1a", 0.2292, 0.4534, 0.748], ["V", "1a", 0.4824, 0.9823, 0.5044], ["V", "1a", 0.7366, 0.5056, 0.2629], ["O", "1a", 0.1441, 0.2164, 0.9248], ["O", "1a", 0.2711, 0.2501, 0.6298], ["O", "1a", 0.6928, 0.7151, 0.3772], ["F", "1a", 0.1657, 0.2303, 0.3263], ["F", "1a", 0.1883, 0.7216, 0.8801], ["F", "1a", 0.2972, 0.7485, 0.5872], ["F", "1a", 0.3136, 0.7106, 0.1774], ["F", "1a", 0.6481, 0.2365, 0.8367], ["F", "1a", 0.6731, 0.2127, 0.4256], ["F", "1a", 0.7763, 0.2222, 0.1374], ["F", "1a", 0.801, 0.7342, 0.6811], ["F", "1a", 0.8101, 0.7375, 0.079]], "relaxed_in": "r²SCAN+U (U = 1 eV on V)", "starting_structure": "a calculated one from the Materials Project"}, "ground_state": {"method": "r²SCAN+U", "program": "dft", "energy_above_hull_meV_per_atom": 1, "magnetic_order": "ferromagnetic", "kind_of_order_is_decided_in_this_method": false}, "notes_on_the_results": {"notes": ["Electrons, whose edge lies at a point near k = (0.09, 0.09, 0.38): 12.7 mₑ at 14° from b, 17.1 at 19° from [10−1] and 80 at 22° from [101], with a harmonic mean of 20.1. Their density-of-states mass, that of one band with both spins which would hold as many carriers as all their valleys do, is 11.8 mₑ. At the edge's own wavevector, the next band of its spin lies 0.12 eV higher. Among the states within 0.1 eV of the edge, that vertical distance falls to about 0.05 eV. The other spin's edge lies about 0.79 eV higher.", "Holes, whose edge lies at the zone-boundary point k = (0.5, 0.5, 0): 1.46 mₑ along b, 64 at 2° from [10−1] and 610 at 26° from the normal to the bc plane, with a harmonic mean of 4.27. Their density-of-states mass, that of one band with both spins which would hold as many carriers as all their valleys do, is 7.92 mₑ. At the edge's own wavevector, the next band of its spin lies 0.38 eV lower. Among the states within 0.1 eV of the edge, that vertical distance falls to about 0.10 eV. The other spin's edge lies about 2.48 eV lower.", "HSE06 puts the conduction bottom at zone-boundary point k = (0, 0, 0.5), so the electrons' masses may differ from these.", "The gap of these bands, 1.36 eV, is well under HSE06's, 2.61, but HSE06 can overstate the gaps of such compounds, so either may be the nearer.", "The remaining notes are on the crystal's structure and ground state.", "The magnetic order is undecided, since the lowest states are too close to rank with confidence."], "on_the_method": {"known_error": "We have no test on magnets or on bands as narrow as its electrons' and holes', whose masses depend strongly on the functional and the U, and whose real carriers often hop as small polarons."}}, "run_times": {"this_property": ["r²SCAN+U single point with band energies, 5 runs (16 atoms, 256 k-points, spin-polarised): from 41 s (bands at 2 k-points) to 89 s (bands at 299 k-points) on 16 vCPUs (AMD EPYC), summing to 5.5 min.", "BoltzTraP2, band interpolation and Boltzmann transport (16 atoms, 8 bands, 391 irreducible k-points): 8 s on 4 vCPUs (AMD EPYC).", "Together these used 89 vCPU-minutes."]}}